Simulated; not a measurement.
{"capacitor": "A film of tetragonal (P4mm) KNbO₃ (001), 17 cation planes thick, ending in KO, at the polar bulk's lattice, between V(001) electrodes", "model": "It's a periodic stack at 0 K, which starts as one domain with abrupt, coherent interfaces, though the search may move their outermost anions. One slab of the electrode joins the film's top to the next image's bottom, which shorts the capacitor. The cell's area is 15.8 Å², each plane has 1 of the film's cations, and the electrodes are strained onto it. All but three planes at each face of the film move sideways as one, so in its middle the octahedra can't tilt, nor the film polarise in its plane. Each electrode is centred on the fourfold axis of a simple perovskite's cell, and the stack is held to whatever symmetry it has.", "method": "Plane-wave PAW DFT in VASP 6.6.1 at 520 eV, with 9 irreducible k-points, Gaussian smearing of 0.15 eV and no spin. For each face the learned potential PET-MAD proposed structures, from the registries that keep a simple perovskite's fourfold axis, at one orientation of the electrode. Where it found several low ones, they were ranked by three DFT steps each, in a film of 9 cation planes whose middle was held as in the bulk. The whole stack's atoms and its third cell vector were then relaxed in r²SCAN+rVV10, with PET-MAD proposing the steps. Every other method is a single point on that structure. A barrier is the distance from the Fermi level to the film's band edge, extrapolated to its outermost cations along the straight line of the electrostatic potential at its middle's atoms, whose slope is the field. In a polar (001) fluorite that line is fitted with a tail from each face, which falls to 31% a plane, so its field is the one that the middle would have without the faces' distortions. r²SCAN+rVV10's edges are those of a crystal that repeats the film's middle, on a Γ-centred mesh and without spin–orbit coupling. Each other method's edges are those, moved by its difference from r²SCAN+rVV10 in the bulk. r²SCAN+rVV10, PBEsol, LDA and RPBE, whose gaps are too small, are each self-consistent in the whole stack. The values with HSE06's edges keep r²SCAN+rVV10's potential and Fermi level in the stack. The polarisation is the Berry phase of the crystal that repeats the middle, and the displacement field adds the electrons' response to the film's field, by PBEsol's optical permittivity. A layer's offset is null where it lacks a fifth or more of the bulk's anions. A contact is a pair within 1.2 times the sum of its covalent radii, and isn't a bond where anions lie between two metals.", "known_errors": "These ideal interfaces miss our marks against measured ones, which are rough, oxidised and full of defects. Our 52 barriers with HSE06's edges are a mean of 0.6 eV (28%) off, counting three that we couldn't calculate as wholly wrong, and their changes between electrodes 0.47 eV (94%), with 71% of signs right. In GaN the Fermi level always came out too near the valence band, by up to 1.2 eV. In our own tests, HSE06 in the whole stack differed from its edges alone by a mean of 0.15 eV, and by up to 0.7 (25%). An electrode twice as thick moved two stacks' barriers by up to 0.07 eV (3%), and Quantum ESPRESSO matched VASP's PBEsol barriers to a mean of 0.01 eV (under 1%). The barriers' changes on switching also miss our mark. Eight are a mean of 0.7 eV (130%) from measured ones, which is worse than guessing no change. SrRuO₃'s screening length on BaTiO₃ is 2.1 and 3.4 times two measured ones. An electrode twice as thick moved two stacks' changes by 0.05 eV (14 and 10%). Faces of nearly the same energy can have very different barriers, and the search can miss a lower one. Between HfO₂, Hf₀.₅Zr₀.₅O₂ and ZrO₂ on one electrode, beyond the usual shift between those films, 30% of the barriers differed by over 0.25 eV (14% of their mean), and the worst by 2.5 eV, which can reverse the change on switching. So such a difference may come from the face that was found, and not from the film or electrode.", "numerical_checks": "The relaxation took 45 DFT points, and left a largest force of 0.005 eV/Å. A single point with spin ended with moments of up to 1.48 µB, on V, and an energy 0.207 eV a cell lower. A finer k-mesh moves PBEsol's barriers by up to 0.060 eV (3.9% of its gap), and the voltage across the film from -0.010 to -0.009 V. Spin moves r²SCAN+rVV10's barriers by up to 0.002 eV (0.1% of its gap), and the voltage across the film from -0.008 to -0.009 V.", "doubts": ["The electrode is strained by up to 5.8%.", "Some of these results are doubtful; see the notes after them."], "the_film's_bulk": {"lattice": "stress-free", "atoms_in_its_cell": 5, "that_cell's_r²SCAN+rVV10_edges_A": [3.97, 3.97, 4.063], "angles_deg": [90.0, 90.0, 90.0], "gaps_eV": {"r²SCAN+rVV10": 1.98, "PBEsol": 1.55, "LDA": 1.53, "RPBE": 1.64, "TASK": 2.44, "HSE06": 2.91}, "the_polar_phase's_r²SCAN+rVV10_polarisation_across_the_film_uC_per_cm2": 37.8, "its_PBEsol_optical_permittivity": 5.02}, "the_electrodes": {"crystal": "bcc V", "face": "V(001)", "r²SCAN+rVV10_bulk_a_b_c_A": [2.979, 2.979, 2.979], "principal_strains_to_fit_the_film_percent": [-5.8, -5.8], "atomic_planes": 6, "atoms_in_its_first_plane": {"V": 2}}, "polarised_upwards": {"outcome": "Its polar displacements reverse part of the way across, and point inwards on both sides, so its polarisation and field are only means over two opposed domains.", "between_the_outermost_cation_planes_A": 31.9, "barriers_at_the_bottom_and_top_eV": {"HSE06's edges on r²SCAN+rVV10's line-up": {"for_electrons": [-0.25, -0.26], "for_holes": [3.1, 3.11]}, "r²SCAN+rVV10": {"for_electrons": [-0.48, -0.49], "for_holes": [2.4, 2.4]}, "PBEsol": {"for_electrons": [-0.51, -0.52], "for_holes": [2.0, 2.01]}, "LDA": {"for_electrons": [-0.51, -0.52], "for_holes": [1.97, 1.98]}, "RPBE": {"for_electrons": [-0.5, -0.5], "for_holes": [2.07, 2.08]}, "PBEsol_on_a_finer_k-mesh": {"for_electrons": [-0.45, -0.46], "for_holes": [1.94, 1.94]}, "r²SCAN+rVV10_with_spin": {"for_electrons": [-0.48, -0.48], "for_holes": [2.39, 2.4]}}, "r²SCAN+rVV10_in_the_middle": {"upward_polarisation_of_its_structure_at_no_field_uC_per_cm2": -0.2, "upward_displacement_field_uC_per_cm2": -0.2, "strain_across_the_film_percent": -0.8}, "r²SCAN+rVV10_cation_planes_from_the_bottom": {"height_A": [0.0, 1.9, 3.88, 5.96, 7.92, 9.98, 11.95, 13.97, 15.95, 17.93, 19.95, 21.91, 23.98, 25.94, 28.02, 30.0, 31.9], "cations'_offset_above_their_layer's_anions_A": [0.42, 0.17, 0.13, 0.15, 0.09, 0.11, 0.05, 0.04, 0.0, -0.04, -0.05, -0.11, -0.09, -0.16, -0.13, -0.17, -0.43], "that_offset_in_the_bulk_A": [0.11, 0.16, 0.11, 0.16, 0.11, 0.16, 0.11, 0.16, 0.11, 0.16, 0.11, 0.16, 0.11, 0.16, 0.11, 0.16, 0.11], "states_at_the_Fermi_level_per_eV_and_cation": [0.029, 0.52, 0.0058, 0.41, 0.0064, 0.6, 0.0098, 0.91, 0.012, 0.91, 0.0098, 0.6, 0.0064, 0.41, 0.0058, 0.52, 0.029], "cations'_mean_Bader_charge_e": [0.78, 2.78, 0.83, 2.82, 0.83, 2.82, 0.83, 2.8, 0.83, 2.8, 0.83, 2.82, 0.83, 2.82, 0.83, 2.78, 0.78]}, "r²SCAN+rVV10_interfaces": {"bottom": {"outermost_cations_to_the_electrode's_first_plane_A": 2.46, "that_plane's_buckling_A": 0.56, "outermost_non-metals'_heights_beyond_those_cations_A": {"O": [0.42]}, "contacts_from_the_film_to_the_electrode": [{"pair": "O–V", "per_nm2": 6.3, "shortest_and_mean_A": [1.76, 1.76]}, {"pair": "K–V", "per_nm2": 31.7, "shortest_and_mean_A": [2.74, 3.39]}], "Bader_charge_of_the_electrode's_nearer_half_e_per_nm2": 3.1, "outermost_non-metals'_mean_Bader_charges_e": {"O": -1.21}, "search": "PET-MAD relaxed 4 structures, and DFT tried 2. In J/m² over the chosen one, as the mean of both polarities, they had 0.00, 0.34 in r²SCAN+rVV10, roughly, and 0.00, 0.22 on PET-MAD."}, "top": {"outermost_cations_to_the_electrode's_first_plane_A": 2.46, "that_plane's_buckling_A": 0.56, "outermost_non-metals'_heights_beyond_those_cations_A": {"O": [0.43]}, "contacts_from_the_film_to_the_electrode": [{"pair": "O–V", "per_nm2": 6.3, "shortest_and_mean_A": [1.76, 1.76]}, {"pair": "K–V", "per_nm2": 31.7, "shortest_and_mean_A": [2.74, 3.39]}], "Bader_charge_of_the_electrode's_nearer_half_e_per_nm2": 3.13, "outermost_non-metals'_mean_Bader_charges_e": {"O": -1.22}, "search": "PET-MAD relaxed 4 structures, and DFT tried 2. In J/m² over the chosen one, as the mean of both polarities, they had 0.00, 0.34 in r²SCAN+rVV10, roughly, and 0.00, 0.22 on PET-MAD."}}, "r²SCAN+rVV10_structure": {"formula": "K9O25Nb8V12", "cell_A": [[3.97, 0.0, 0.0], [0.0, 3.97, 0.0], [1.985, 0.0, 44.911]], "atoms_x_y_z_A": "V 1.98 1.98 -5.74; V 0.00 0.00 -5.66; V 1.98 0.00 -4.12; V 0.00 1.98 -4.11; V 0.00 0.00 -2.74; V 1.98 1.98 -2.18; O 1.98 1.98 -0.42; K 0.00 0.00 0.00; O 1.98 0.00 1.73; O 0.00 1.98 1.73; Nb 1.98 1.98 1.90; O 1.98 1.98 3.75; K 0.00 0.00 3.88; O 1.98 0.00 5.80; O 0.00 1.98 5.80; Nb 1.98 1.98 5.96; O 1.98 1.98 7.83; K 0.00 0.00 7.92; O 1.98 0.00 9.87; O 0.00 1.98 9.87; Nb 1.98 1.98 9.98; O 1.98 1.98 11.89; K 0.00 0.00 11.95; O 1.98 0.00 13.93; O 0.00 1.98 13.93; Nb 1.98 1.98 13.97; K 0.00 0.00 15.95; O 1.98 1.98 15.95; Nb 1.98 1.98 17.93; O 1.98 0.00 17.97; O 0.00 1.98 17.97; K 0.00 0.00 19.95; O 1.98 1.98 20.00; Nb 1.98 1.98 21.91; O 1.98 0.00 22.02; O 0.00 1.98 22.02; K 0.00 0.00 23.98; O 1.98 1.98 24.07; Nb 1.98 1.98 25.94; O 1.98 0.00 26.09; O 0.00 1.98 26.09; K 0.00 0.00 28.02; O 1.98 1.98 28.15; Nb 1.98 1.98 30.00; O 1.98 0.00 30.17; O 0.00 1.98 30.17; K 0.00 0.00 31.90; O 1.98 1.98 32.32; V 1.98 1.98 34.08; V 0.00 0.00 34.64; V 0.00 1.98 36.01; V 1.98 0.00 36.02; V 0.00 0.00 37.57; V 1.98 1.98 37.64"}}, "notes_on_the_results": {"doubts": ["In this stack, the film didn't keep its starting state throughout. Its polar displacements reverse part of the way across, and point inwards on both sides, so its polarisation and field are only means over two opposed domains.", "In this stack, in r²SCAN+rVV10 a band edge at a face is past the Fermi level, so carriers have spilled into the film and fill its middle. ", "In this stack, the potential in the film's middle strays 0.13 eV (rms) from a straight line, so its field and barriers are rough."]}, "run_times": ["r²SCAN+rVV10 relaxation of the film's bulk crystal in VASP (5 atoms): 540 s on 32 vCPUs (AMD EPYC).", "r²SCAN+rVV10, PBEsol, LDA, RPBE, TASK band edges of the film's bulk crystal in VASP (5 atoms): 44 s on 32 vCPUs (AMD EPYC).", "HSE06 band edges of the film's bulk crystal in VASP (5 atoms): 736 s on 32 vCPUs (AMD EPYC).", "r²SCAN+rVV10 Berry phases and PBEsol optical permittivity of the film's bulk crystal in VASP (5 atoms): 486 s on 32 vCPUs (AMD EPYC).", "r²SCAN+rVV10 relaxation of an electrode's bulk crystal in VASP (2 atoms): 310 s on 16 vCPUs (AMD EPYC).", "search for an interface's structure with the learned potential PET-MAD, 2 runs (29 atoms): 34 to 39 s each on 8 vCPUs (AMD EPYC).", "first relaxation of a capacitor with the learned potential PET-MAD, 3 runs (34 to 54 atoms): 15 to 49 s each on 8 vCPUs (AMD EPYC).", "r²SCAN+rVV10 relaxation of a capacitor in VASP, with steps from PET-MAD, 6 runs (34 to 54 atoms): 599 to 3,858 s each on 32 vCPUs (AMD EPYC, Intel Xeon).", "r²SCAN+rVV10 single point of a capacitor in VASP, with Bader charges by critic2, 3 runs (54 atoms): 590 to 672 s each on 32 vCPUs (AMD EPYC).", "PBEsol, LDA, RPBE single points of a capacitor in VASP (54 atoms): 536 s on 32 vCPUs (AMD EPYC).", "PBEsol single point of a capacitor in VASP (54 atoms): 485 s on 32 vCPUs (Intel Xeon).", "r²SCAN+rVV10 single point of a capacitor with spin in VASP (54 atoms): 2,109 s on 32 vCPUs (Intel Xeon).", "single points of a capacitor in VASP, with no result: 786 s on 32 vCPUs (Intel Xeon).", "r²SCAN+rVV10 band edges and Berry phase of a crystal that repeats the film's middle in VASP (5 atoms): 105 s on 32 vCPUs (AMD EPYC)."]}